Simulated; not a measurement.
{"formula": "Ba4Pd3In", "space_group": "Pmm2", "property": "plasma frequency and Fermi velocity", "method": {"name": "r²SCAN", "program": "The DFT code and BoltzTraP2 26.3.1", "known_error": "In our tests on 28 metals, its plasma frequencies missed the measured ones by 13% in the median and were mostly too high, most of all in the magnets Fe and FeSn, at 1.7 and 2.6 times the measured."}, "notes": ["BoltzTraP2 interpolated the bands from 360 irreducible k-points. The sums over the Fermi surface are at 300 K, without spin–orbit coupling. The plasma frequency is Drude's, unscreened. All electrons are taken to have one mean free path λ, which isn't calculated. Correlations that make electrons heavier are left out."], "structure": {"cell": {"a": 4.56, "b": 4.94, "c": 11.883}, "sites": [["Ba", "1a", 0, 0, 0], ["Ba", "1b", 0, 0.5, 0.3066], ["Ba", "1c", 0.5, 0, 0.5125], ["Ba", "1d", 0.5, 0.5, 0.7703], ["Pd", "1a", 0, 0, 0.7049], ["Pd", "1b", 0, 0.5, 0.5776], ["Pd", "1c", 0.5, 0, 0.2015], ["In", "1d", 0.5, 0.5, 0.0938]], "relaxed_in": "r²SCAN", "starting_structure": "a calculated one from the Alexandria database"}, "values": {"plasma_frequency_eV": 2.4, "rms_fermi_velocity_1e5_m_per_s": 3.65, "resistivity_times_mean_free_path_1e-16_ohm_m2": 34.8, "lowest_plasma_frequency_eV": 1.42, "highest_plasma_frequency_eV": 2.95, "resistivity_times_mean_free_path_along_best_axis_1e-16_ohm_m2": 26.5, "resistivity_times_mean_free_path_along_worst_axis_1e-16_ohm_m2": 73.6}, "ground_state": {"method": "r²SCAN", "program": "dft", "energy_above_hull_meV_per_atom": 52, "magnetic_order": "none"}, "notes_on_the_results": {"notes": ["The plasma frequency is 2.95 eV along b, 2.55 along a and 1.42 along c, with a root mean square of 2.40. On their own k-mesh, these sums have 0.55 states per eV and atom at the Fermi level.", "The resistivity times λ is 26.5 × 10⁻¹⁶ Ω m² along b, 28.6 along a and 73.6 along c, with a harmonic mean of 34.8."]}, "run_times": {"this_property": ["r²SCAN single point with band energies (8 atoms, 160 k-points, bands at 64 k-points): 37 s on 4 vCPUs (AMD EPYC).", "r²SCAN single point with band energies, 4 runs (8 atoms, 160 k-points): from 15 s (bands at 150 k-points) to 28 s (bands at 320 k-points) on 16 vCPUs (AMD EPYC), summing to 89 s.", "BoltzTraP2, band interpolation and Boltzmann transport, 3 runs (8 atoms, 5 bands): from 4 s (64 irreducible k-points) to 4 s (360 irreducible k-points) on 4 vCPUs (AMD EPYC), summing to 12 s.", "Together these used 27 vCPU-minutes."]}}